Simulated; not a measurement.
{"material": "amorphous Ge₆Te₆₀Se₃₄", "nominal_atomic_percent": {"Ge": 6.0, "Se": 34.0, "Te": 60.0}, "how_its_cells_were_made": "A learned potential (a NEP) cooled 6 melts of about 100 atoms (starting temperature 1200 K) at 0.7 K/ps, under 0.3 GPa, and another, PET-MAD, annealed them. VASP, in r²SCAN+rVV10 without spin, then relaxed each glass's atoms and volume at 0 K. The melts were cooled under a load, which was chosen to bring six trial glasses near their measured densities. So fast a quench leaves more disorder than a real glass has, and the composition may really crystallise or unmix.", "cell": "Number 5 of 6. One cell's values scatter about the glass's.", "atoms_in_the_cell": {"Ge": 6, "Se": 34, "Te": 60}, "structure": {"method": "A learned potential's quench, last relaxed in r²SCAN+rVV10 by our DFT code.", "cubic_cell_side_angstrom": 15.088, "positions_angstrom": {"Ge": [[8.14, 9.47, 14.97], [13.34, 1.86, 5.58], [8.81, 4.32, 9.72], [11.01, 3.92, 12.59], [10.02, 6.12, 6.79], [9.19, 15.03, 4.61]], "Se": [[3.31, 12.8, 0.38], [14.1, 0.68, 3.64], [8.56, 7.46, 8.14], [9.8, 1.45, 6.37], [10.73, 4.36, 8.26], [0.22, 2.77, 6.61], [9.92, 10.82, 14.13], [7.12, 5.66, 8.69], [9.23, 5.69, 4.58], [11.7, 11.26, 8.09], [11.55, 2.22, 11.0], [7.26, 7.97, 13.41], [12.98, 5.31, 12.64], [6.38, 11.04, 0.36], [5.23, 9.7, 3.63], [7.85, 2.15, 9.75], [11.93, 7.45, 6.24], [6.87, 5.45, 4.66], [9.37, 0.96, 2.42], [9.13, 5.23, 11.89], [11.82, 3.5, 4.71], [10.31, 12.94, 4.57], [0.89, 7.1, 8.0], [0.0, 14.17, 6.82], [11.67, 13.83, 13.1], [8.65, 8.13, 1.81], [10.52, 3.05, 14.73], [0.56, 8.28, 12.37], [4.78, 1.9, 0.13], [6.91, 14.45, 5.02], [5.05, 11.41, 12.26], [3.95, 5.92, 6.27], [0.02, 0.37, 11.29], [2.99, 12.05, 7.88]], "Te": [[2.95, 5.26, 2.86], [0.52, 13.41, 12.76], [6.47, 3.32, 3.34], [10.95, 8.27, 10.85], [14.65, 10.18, 5.28], [13.0, 9.59, 9.53], [6.82, 14.28, 13.38], [9.38, 0.92, 11.45], [0.91, 6.5, 1.3], [3.67, 13.13, 10.92], [6.66, 8.84, 5.61], [4.77, 8.35, 14.62], [0.44, 12.12, 8.22], [3.2, 5.94, 10.16], [1.42, 13.29, 2.02], [3.83, 2.02, 10.65], [1.48, 1.16, 15.07], [6.27, 1.67, 6.22], [2.3, 9.63, 4.91], [14.14, 9.76, 2.58], [5.6, 14.43, 9.29], [10.74, 9.42, 5.07], [8.12, 11.87, 3.76], [5.04, 5.03, 12.07], [3.24, 12.19, 5.32], [1.81, 9.56, 10.56], [13.02, 15.08, 14.86], [6.7, 12.11, 8.28], [11.95, 0.28, 7.1], [1.2, 3.31, 13.34], [7.22, 1.88, 14.28], [5.35, 7.5, 2.11], [7.47, 13.22, 1.18], [14.23, 13.23, 4.46], [3.89, 14.98, 13.9], [3.07, 5.21, 14.02], [2.22, 9.13, 0.99], [0.25, 9.99, 14.26], [3.81, 3.8, 8.49], [14.31, 3.93, 1.25], [11.11, 8.99, 2.39], [10.51, 12.89, 9.72], [12.84, 6.04, 15.06], [13.35, 12.13, 11.91], [13.82, 5.86, 8.6], [3.31, 0.97, 3.41], [11.49, 8.92, 13.44], [14.65, 3.29, 9.02], [10.33, 14.29, 0.83], [1.87, 0.39, 9.54], [13.85, 12.43, 1.3], [13.48, 5.12, 3.67], [8.27, 11.49, 10.44], [1.4, 2.94, 3.54], [1.5, 6.34, 5.53], [3.72, 0.68, 6.12], [6.84, 4.62, 0.76], [9.58, 5.3, 0.6], [4.46, 9.16, 11.1], [4.75, 8.05, 7.43]]}}, "density": {"method": "The volume that VASP's r²SCAN+rVV10 gave after the learned potential's quench.", "known_error": "It was about 4% under the measured density in 32 chalcogenide glasses and films.", "g_per_cm3": 5.21}, "thermal_conductivity": {"method": "Calculated by the harmonic theory of Allen and Feldman, in r²SCAN+rVV10 without spin, by our plane-wave PAW DFT code. That relaxed the cell's atoms again at its volume, to 0.003 eV/Å, and found its force constants by perturbation theory, at 300 eV and Γ. They were interpolated to 4×4×4 wavevectors, with the long-ranged forces of the Born charges. A mode's diffusivity sums its couplings to the others by the heat flux, and we gave that sum's delta function a Gaussian's standard deviation of 0.28 meV, which is four spacings of the lower half of the modes. The modes have Bose–Einstein statistics, and the structure is frozen at every temperature. Anharmonicity, the long free paths of sound waves, any electrons' heat and a film's interfaces are left out.", "known_error": "It usually reads low, and it failed its check on changes. For about 35 chalcogenide glasses and films at room temperature, it gave a median of about 0.75 of the measured value, and 0.6 to 1.15 for eight in ten. Most bulk selenides read about 0.7, as did Ge₂Sb₂Te₅, the best-measured film, while one laboratory's films and two Te-rich glasses mostly read high. It followed the changes among bulk Ge–Ga–Se glasses, but among like tellurides it did worse than assuming none. Other temperatures are unchecked, and many such glasses soften or crystallise below 600 K.", "cautions": ["Some of these results are doubtful; see the notes after them."], "at_300_k_w_per_m_k": 0.123, "along_x_y_and_z_at_300_k_w_per_m_k": [0.125, 0.12, 0.123], "by_temperature_w_per_m_k": {"100 K": 0.116, "150 K": 0.12, "200 K": 0.122, "250 K": 0.122, "300 K": 0.123, "400 K": 0.123, "500 K": 0.123, "600 K": 0.123}, "notes_on_the_results": {"cautions": ["In this cell, some interpolated modes away from Γ are imaginary, and are left out."]}}, "dielectric_response": {"method": "Perturbation theory in r²SCAN+rVV10 by our DFT code, on one shifted k-point, with the ions' part from the harmonic modes at Γ. One soft mode can dominate that part in a cell.", "known_error": "These weren't checked against measurements, and defect levels in a quenched cell's gap can inflate them. In 99 chalcogenide cells the electronic constant was a median 6% above that of a method in VASP, and the static one 9%. In this cell, the program warned that the k-points may be too few for this response.", "electronic_dielectric_constant": 13.1, "static_dielectric_constant": 25.3, "mean_born_charges_e": {"Ge": 2.58, "Se": -1.04, "Te": 0.33}}, "run_times": ["r²SCAN+rVV10 relaxation, perturbation theory with a field and Allen–Feldman sums in our DFT code (100 atoms): 3,053 s on 16 vCPUs (AMD EPYC)."]}